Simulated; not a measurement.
{"formula": "AgMg3Se4", "space_group": "Pm-3m", "property": "orbital make-up of the electronic states", "method": {"name": "r²SCAN, with Löwdin's projections of the states", "program": "our DFT code", "known_error": "In our tests on 61 crystals, our DFT code and VASP agreed within 0.05 eV on a centre and 1 point on a share nine times in ten, but another choice of orbitals often changes a share by 10 to 60% of itself, and typically moves a centre by 0.1 eV, or by 0.3 for an early metal's d and 0.7 for a metal's p."}, "notes": ["Our DFT code projects the states on free atoms' orbitals, made orthogonal by Löwdin's method, and our own script averages over energy, so counts and shares are approximate.", "A shell's centre is the mean energy of the middle 80% of its filled states, over all its element's atoms, and its marks are the means around their 10% and 90% points. Its count includes its share of the bonds, so a formally empty shell has one too.", "Energies are from the Fermi level, and states are counted down to −12 eV, or −17 for Se 4p. A shell may have gaps between its marks, so its centre is a mean and needn't be a level. Weight in a distant band can pull a mark far out, and the centre too.", "Densities of states are of both spins, and are converged to about 5%, except beside narrow peaks and in dips. Those at the Fermi level are averaged over about 0.1 eV, so beside a steep edge they take in its tail.", "The rest of the states lies in shells that aren't named, such as most elements' outer s, or in no orbital, as between the atoms. Most metals' empty p shells aren't projected on, so their neighbours' counts and shares take in part of that weight.", "These states are calculated without spin–orbit coupling, which would split Se 4p."], "values": {"filled_shells": {"Ag 4d": {"electrons_per_atom": 9.7, "centre_eV": -4.3, "lower_mark_eV": -5.2, "upper_mark_eV": -2.7}, "Se 4p": {"electrons_per_atom": 5.2, "centre_eV": -2.75, "lower_mark_eV": -5.0, "upper_mark_eV": -1.1}}, "states_at_the_fermi_level_per_eV_per_atom": 0.16, "mean_states_per_eV_per_atom_in_ranges_from_the_fermi_level": {"−1.5 to 0 eV": 0.41, "−0.3 to 0 eV": 0.18, "0 to 0.3 eV": 0.15, "0 to 1.5 eV": 0.083}, "shares_at_the_fermi_level_percent": {"Se 4p": 76, "Ag 4d": 19, "the rest": 5}, "states_at_the_fermi_level_per_eV_per_atom_of_its_element": {"Ag 4d": 0.24, "Se 4p": 0.24}}, "structure": {"cell": {"a": 5.477}, "sites": [["Ag", "1a", 0, 0, 0], ["Mg", "3c", 0, 0.5, 0.5], ["Se", "1b", 0.5, 0.5, 0.5], ["Se", "3d", 0.5, 0, 0]], "relaxed_in": "r²SCAN", "starting_structure": "a calculated one, made by putting other elements into a structure from the Materials Project or the Crystallography Open Database and relaxing it with the learned potential PET-OMat"}, "ground_state": {"method": "r²SCAN", "program": "our DFT code", "energy_above_hull_meV_per_atom": 22, "magnetic_order": "none"}, "notes_on_the_results": {"notes": ["Within 1.5 eV of the Fermi level the density of states, per eV and atom and averaged over about 0.1 eV, is highest (0.92) at the lower end of that range. Within 1.5 eV of the Fermi level it is lowest (0.000) at +1.40 eV."]}, "run_times": {"this_property": ["Our DFT code, r²SCAN single point with density of states (8 atoms, 7×7×7 k-mesh, 12×12×12 k-mesh for the density of states): 19 s on 4 vCPUs (AMD EPYC)."]}}